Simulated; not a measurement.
{"formula": "C15H10BrFO", "space_group": "P-1", "property": "spin–orbit splittings at the band edges", "method": {"name": "r²SCAN with spin–orbit coupling", "program": "dft", "known_error": "In our tests on 11 semiconductors with no atom heavier than tellurium, r²SCAN's split-off energies were typically 5% under the measured ones (in Carrier and Wei, arXiv:cond-mat/0403409), while its gaps are usually too narrow, and its spin splittings have had only one test against measurement (Sakano et al., arXiv:1205.3005)."}, "notes": ["The bands, and so the gap, were made self-consistent with spin–orbit coupling, with no atom moved.", "The crystal has an inversion, which with time reversal keeps every level twofold, so no band's spins are split.", "Coordinates of k are in the reciprocal axes of the conventional cell.", "The remaining notes are on the crystal's structure and ground state.", "In a crystal of molecules, the gap in r²SCAN+rVV10 was typically 35 to 45% narrower than by G₀W₀ in our tests."], "structure": {"cell": {"a": 5.806, "b": 7.26, "c": 13.895, "alpha": 92.09, "beta": 96.61, "gamma": 92.69}, "sites": [["C", "2i", 0.0067, 0.0651, 0.1713], ["C", "2i", 0.0923, 0.9009, 0.6365], ["C", "2i", 0.1125, 0.0286, 0.3402], ["C", "2i", 0.1642, 0.009, 0.2455], ["C", "2i", 0.1927, 0.5142, 0.2405], ["C", "2i", 0.2034, 0.862, 0.8087], ["C", "2i", 0.2429, 0.5743, 0.1511], ["C", "2i", 0.25, 0.8482, 0.7118], ["C", "2i", 0.3368, 0.7693, 0.9761], ["C", "2i", 0.3583, 0.533, 0.3211], ["C", "2i", 0.3665, 0.3319, 0.7782], ["C", "2i", 0.3726, 0.801, 0.884], ["C", "2i", 0.423, 0.3903, 0.6898], ["C", "2i", 0.4637, 0.6513, 0.1414], ["C", "2i", 0.4731, 0.2846, 0.9535], ["H", "2i", 0.0462, 0.051, 0.0971], ["H", "2i", 0.0228, 0.4527, 0.2482], ["H", "2i", 0.1289, 0.8915, 0.5619], ["H", "2i", 0.1102, 0.5592, 0.0895], ["H", "2i", 0.1666, 0.7817, 1], ["H", "2i", 0.1961, 0.2719, 0.7865], ["H", "2i", 0.3247, 0.9489, 0.2315], ["H", "2i", 0.3182, 0.4891, 0.3912], ["H", "2i", 0.4119, 0.7926, 0.6955], ["H", "2i", 0.4561, 0.2245, 0.1366], ["O", "2i", 0.2687, 0.2759, 0.9695], ["Br", "2i", 0.1971, 0.3701, 0.5786], ["F", "2i", 0.2677, 0.9743, 0.4117]], "relaxed_in": "r²SCAN+rVV10", "starting_structure": "a measured one from the Crystallography Open Database"}, "values": {"r²SCAN_gap_without_the_coupling_eV": 2.26, "r²SCAN_gap_with_the_coupling_eV": 2.26, "valence_top_at": "zone-boundary point k = (−0.5, 0.5, 0.5)", "conduction_bottom_at": "zone-boundary point k = (−0.5, 0.5, 0.5)", "valence_spin_splitting_meV": 0, "valence_spin_splitting_coefficient_α_eV_Å": 0, "conduction_spin_splitting_meV": 0, "conduction_spin_splitting_coefficient_α_eV_Å": 0}, "ground_state": {"method": "r²SCAN+rVV10", "program": "dft", "energy_above_hull_meV_per_atom": 232, "magnetic_order": "none"}, "notes_on_the_results": {"notes": ["Without the coupling, neither edge is a threefold level that lies clear of the other bands, so no split-off energy is given."]}, "run_times": {"this_property": ["r²SCAN single point, 2 runs (56 atoms): 5 s (24 k-points) and 24 s (80 k-points) on 16 vCPUs.", "r²SCAN single point with band energies, 3 runs (56 atoms, 24 k-points): from 7 s (bands at 24 k-points) to 26 s (bands at 105 k-points) on 16 vCPUs, summing to 40 s.", "r²SCAN+SOC single point with band energies (56 atoms, 24 k-points, with a search for the band edges over many further k-points): 21 s on 16 vCPUs (AMD EPYC).", "Together these used 24 vCPU-minutes."]}}